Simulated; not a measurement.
{"formula": "Ca6CuAu3", "space_group": "P2_1/m", "property": "relaxed structure and formation energy", "method": {"name": "r²SCAN", "program": "dft", "known_error": "On alloys and other crystals with few anions or none in our tests, it missed measured formation enthalpies by 0.05 eV per atom and volumes by 1.5% on average. Its competing phases and elements may have used any of our builds. Put on one zero, their energies agreed within 0.13 meV per atom in nine of ten, but about one magnetic run in fifty ended in another state."}, "notes": ["A learned potential took the relaxation's first steps, and DFT finished it. No distortion of lower symmetry was looked for, except any that an order of spins or orbitals brings, so the crystal may be unstable against one.", "The values with spin–orbit coupling rest on a further run, with no atom moved. All the others leave it out.", "The hull is built from a list of measured and predicted phases of these elements, in the same method. Most of those were relaxed by a learned potential and then loosely by DFT, which in a few left the potential's cell as it was.", "In our tests the cohesive energies of 22 transition metals missed by 0.4 eV per atom on average, and a compound carries its elements' errors in proportion.", "The states at the Fermi level are averaged over about 0.1 eV.", "A label such as Ca1 counts that element's sites, in the structure's order.", "The formation energy is relative to fcc Ca, fcc Cu and fcc Au.", "Our list of phases has no other structure of this formula, so none was compared."], "values": {"formation_energy_eV_per_atom": -0.508, "energy_above_hull_meV_per_atom": 85, "cohesive_energy_eV_per_atom": 3.17, "band_gap_eV": 0.0, "states_at_fermi_level_per_eV_per_atom": 0.67, "unenhanced_sommerfeld_coefficient_mJ_per_K2_per_mol_of_atoms": 1.58, "density_g_per_cm3": 5.19, "volume_Å3_per_atom": 28.61, "magnetic_order": "none", "formation_energy_with_spin_orbit_eV_per_atom": -0.517, "band_gap_with_spin_orbit_eV": 0.0, "states_at_fermi_level_with_spin_orbit_per_eV_per_atom": 0.64, "dimensions_of_bonding": 3, "is_polar": false, "nearest_neighbours_Å": {"Cu–Au": 2.73, "Ca–Au": 2.93, "Ca–Cu": 2.96}, "neighbours": {"Ca1": "4 Au (1 at 2.93, 2 at 3.04 and 1 at 3.73 Å) and 5 Ca (2 at 3.59, 2 at 3.82 and 1 at 3.84 Å)", "Ca2": "4 Au (3 at 3.12 and 1 at 3.35 Å) and 3 Ca (1 at 3.77 and 2 at 3.79 Å)", "Ca3": "2 Au at 2.97 Å, 2 Cu at 3.08 Å and 5 Ca (1 at 3.54, 2 at 3.79 and 2 at 3.82 Å)", "Ca4": "5 Au (2 at 2.98, 1 at 3.21 and 2 at 3.28 Å), 2 Cu at 3.08 Å and 6 Ca at 3.45 to 3.99 Å", "Ca5": "4 Au (2 at 2.97, 1 at 3.23 and 1 at 3.43 Å), 1 Cu at 3.18 Å and 6 Ca at 3.82 to 3.99 Å", "Ca6": "2 Cu at 2.96 Å, 3 Au (2 at 2.97 and 1 at 3.02 Å) and 7 Ca at 3.45 to 3.79 Å", "Cu": "1 Au at 2.73 Å and 7 Ca (2 at 2.96, 4 at 3.08 and 1 at 3.18 Å)", "Au1": "1 Cu at 2.73 Å and 8 Ca (7 at 2.97 to 3.28 and 1 at 3.73 Å)", "Au2": "7 Ca at 2.97 to 3.43 Å and 2 Au at 2.99 Å", "Au3": "7 Ca at 2.93 to 3.23 Å"}, "lowest_mixture_of_other_formulas": [{"formula": "Ca5Au3", "space_group": "I4/mcm", "share_of_atoms": 0.544, "formation_energy_eV_per_atom": -0.71, "structure_is_from": "the Materials Project"}, {"formula": "Ca5Au2", "space_group": "C2/c", "share_of_atoms": 0.336, "formation_energy_eV_per_atom": -0.573, "structure_is_from": "the Materials Project"}, {"formula": "CaCu5", "space_group": "P6/mmm", "share_of_atoms": 0.12, "formation_energy_eV_per_atom": -0.115, "structure_is_from": "the Materials Project"}], "energy_above_that_mixture_meV_per_atom": 85}, "structure": {"cell": {"a": 10.879, "b": 4.275, "c": 13.161, "beta": 110.8}, "sites": [["Ca", "2e", 0.0244, 0.25, 0.3884], ["Ca", "2e", 0.0722, 0.25, 0.9073], ["Ca", "2e", 0.3994, 0.25, 0.5779], ["Ca", "2e", 0.6565, 0.25, 0.9], ["Ca", "2e", 0.6606, 0.25, 0.2041], ["Ca", "2e", 0.7472, 0.25, 0.6742], ["Cu", "2e", 0.4141, 0.25, 0.2806], ["Au", "2e", 0.1514, 0.25, 0.16], ["Au", "2e", 0.3976, 0.25, 0.9633], ["Au", "2e", 0.8021, 0.25, 0.465]], "relaxed_in": "r²SCAN", "before_relaxation": {"source": "a calculated one from the Alexandria database", "space_group": "P2_1/m", "cell": {"a": 10.965, "b": 4.354, "c": 13.057, "beta": 110.23}, "sites": [["Ca", "2e", 0.026, 0.25, 0.3866], ["Ca", "2e", 0.0734, 0.25, 0.907], ["Ca", "2e", 0.3992, 0.25, 0.5757], ["Ca", "2e", 0.6563, 0.25, 0.8988], ["Ca", "2e", 0.6586, 0.25, 0.2045], ["Ca", "2e", 0.7471, 0.25, 0.6729], ["Cu", "2e", 0.4149, 0.25, 0.2857], ["Au", "2e", 0.1478, 0.25, 0.1616], ["Au", "2e", 0.3963, 0.25, 0.9627], ["Au", "2e", 0.8025, 0.25, 0.4631]]}}, "notes_on_the_results": {"notes": ["No lower state came from starting with parallel or opposed spins."]}, "run_times": {"relaxation_and_ground_state": ["The learned potential PET-MAD, first guess at the structure, which DFT may not use (20 atoms): 16 s on 4 vCPUs (AMD EPYC).", "r²SCAN single point (20 atoms, 18 k-points, spin-polarised): 2.9 min on 4 vCPUs (Intel Xeon).", "r²SCAN single point, 13 runs (20 atoms): from 15 s (60 k-points, light settings) to 76 s (60 k-points, spin-polarised, light settings) on 16 vCPUs (Intel Xeon), summing to 8.9 min.", "r²SCAN relaxation (20 atoms, 72 k-points, 4 steps): 58 s on 16 vCPUs (Intel Xeon).", "r²SCAN single point with band energies (20 atoms, 84 k-points, bands at 138 k-points): 38 s on 16 vCPUs (Intel Xeon).", "r²SCAN single point with density of states (20 atoms, 48 k-points, 384-point k-mesh for the density of states): 27 s on 16 vCPUs (Intel Xeon).", "r²SCAN+SOC single point with density of states (20 atoms, 48 k-points, 384-point k-mesh for the density of states): 4.5 min on 16 vCPUs (Intel Xeon).", "Together these used 4.3 vCPU-hours."]}}